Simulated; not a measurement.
{"formula": "KHgIn3", "space_group": "I4mm", "property": "plasma frequency and Fermi velocity", "method": {"name": "r²SCAN", "program": "The DFT code and BoltzTraP2 26.3.1", "known_error": "In our tests on 28 metals, its plasma frequencies missed the measured ones by 13% in the median and were mostly too high, most of all in the magnets Fe and FeSn, at 1.7 and 2.6 times the measured."}, "notes": ["BoltzTraP2 interpolated the bands from 338 irreducible k-points. The sums over the Fermi surface are at 300 K, without spin–orbit coupling. The plasma frequency is Drude's, unscreened. All electrons are taken to have one mean free path λ, which isn't calculated. Correlations that make electrons heavier are left out."], "values": {"plasma_frequency_eV": 5.32, "rms_fermi_velocity_1e5_m_per_s": 8.62, "resistivity_times_mean_free_path_1e-16_ohm_m2": 15.4, "lowest_plasma_frequency_eV": 4.7, "highest_plasma_frequency_eV": 5.61, "resistivity_times_mean_free_path_along_best_axis_1e-16_ohm_m2": 14.0, "resistivity_times_mean_free_path_along_worst_axis_1e-16_ohm_m2": 19.6}, "structure": {"cell": {"a": 4.773, "c": 12.835}, "sites": [["K", "2a", 0, 0, 0], ["Hg", "2a", 0, 0, 0.3969], ["In", "2a", 0, 0, 0.6159], ["In", "4b", 0, 0.5, 0.2573]], "relaxed_in": "r²SCAN", "starting_structure": "a calculated one from the Alexandria database"}, "ground_state": {"method": "r²SCAN", "program": "dft", "energy_above_hull_meV_per_atom": 15, "magnetic_order": "none"}, "notes_on_the_results": {"notes": ["The plasma frequency is 5.61 eV in the ab plane and 4.70 along c, with a root mean square of 5.32. On their own k-mesh, these sums have 0.43 states per eV and atom at the Fermi level.", "The resistivity times λ is 14.0 × 10⁻¹⁶ Ω m² in the ab plane and 19.6 along c, with a harmonic mean of 15.4."]}, "run_times": {"this_property": ["r²SCAN single point with band energies, 2 runs (5 atoms, 288 k-points): 18 s (bands at 60 k-points) and 23 s (bands at 153 k-points) on 4 vCPUs (Intel Xeon).", "r²SCAN single point with band energies, 3 runs (5 atoms, 288 k-points): from 15 s (bands at 320 k-points) to 19 s (bands at 338 k-points) on 16 vCPUs (Intel Xeon), summing to 51 s.", "BoltzTraP2, band interpolation and Boltzmann transport, 3 runs (5 atoms, 3 bands): from 9 s (60 irreducible k-points) to 12 s (338 irreducible k-points) on 4 vCPUs (AMD EPYC), summing to 31 s.", "Together these used 18 vCPU-minutes."]}}